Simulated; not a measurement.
{"formula": "Ta5VIr2", "space_group": "P-4m2", "property": "Bader charges", "method": {"name": "r²SCAN, with Bader's analysis of the density", "program": "our DFT code", "known_error": "In our tests on over 100 crystals, our DFT code's and VASP's mean charges of an element differed by 0.01 e in the median, and by about 0.3 e at most, in perchlorates, where our DFT code's match a calculation with all the electrons."}, "notes": ["A Bader charge is not an oxidation state: in a salt it's usually smaller, and in an alloy it also counts how the atoms share the space.", "Our own script averages the atoms' charges, and gives any maximum of the density on a bond between two like atoms of a non-metal or metalloid to those atoms.", "Electrons between the atoms, as in an electride, count as an atom's unless the density has a maximum there.", "The values leave out spin–orbit coupling."], "structure": {"cell": {"a": 5.108, "c": 5.041}, "sites": [["Ta", "1a", 0, 0, 0], ["Ta", "4k", 0.2496, 0.5, 0.2526], ["V", "1d", 0, 0, 0.5], ["Ir", "2g", 0, 0.5, 0.7499]], "relaxed_in": "r²SCAN", "starting_structure": "a calculated one from the Open Quantum Materials Database"}, "values": {"mean_charges_e": {"Ta": 0.77, "V": 0.84, "Ir": -2.35}, "mean_basin_volumes_Å3": {"Ta": 14.8, "V": 11.0, "Ir": 23.2}}, "ground_state": {"method": "r²SCAN", "program": "our DFT code", "energy_above_hull_meV_per_atom": 27, "magnetic_order": "none"}, "run_times": {"this_property": ["Our DFT code, r²SCAN single point with Bader charges (8 atoms, 640 k-points): 55 s on 4 vCPUs (AMD EPYC)."]}}